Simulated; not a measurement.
{"formula": "Mn5FeCo4", "space_group": "P4/mmm", "property": "optical response and colour of a metal", "method": {"name": "r²SCAN", "program": "dft", "known_error": "In our tests on 21 metals, its reflectance near 633 nm missed the measured one by 4 percentage points in the median, but by 19 to 28 in copper, TiN and AuAl₂, and in an earlier test by 38 in VN."}, "notes": ["The spectrum is that of independent particles, without local fields or spin–orbit coupling. The free electrons' damping isn't calculated, but taken as 0.1 eV. The transitions between bands are smeared by 0.1 eV, and their lifetimes, which would smooth peaks and dips, are left out.", "A reflectance is a flat surface's at normal incidence, and the colour is that of its mirror reflection in daylight. They and ε are means over polarisations. The film is free-standing and has that mean ε, and the sunlight is AM1.5G. The sphere is far smaller than the wavelength, and a value for a range is a mean over photon energy. The dip is the lowest clear local minimum from 390 to 750 nm, and its place is only rough.", "These are the figures of the magnetic order that is given, and can change much with that order. The plasma energy and colour can be far off if the moments are false.", "The lowest plasmon is taken as the first energy at which ε₁ rises through zero with an ε₂ under 2, or under 5 if that zero is sharp. The strongest peak of energy loss can lie far higher. Over 8 eV ε₁ often grazes zero, so the plasmon can be many eV wide, and another zero could have counted. Its energy hasn't been tested against measurement.", "The remaining notes are on the crystal's structure and ground state.", "r²SCAN puts the magnetic metals Cr, Fe and Co too low in energy beside many of their compounds, so one that has been made can seem unstable, most of all where that element is among its competing phases.", "r²SCAN can give a metal moments that are too large, or that the real one lacks, and can choose the wrong order.", "r²SCAN's large moments on Mn made several metals' volumes over 5% too large in our tests."], "caution": "The crystal's structure or ground state is in some doubt; see the notes after the results.", "structure": {"cell": {"a": 2.89, "c": 14.207}, "sites": [["Mn", "1a", 0, 0, 0], ["Mn", "2g", 0, 0, 0.1969], ["Mn", "2g", 0, 0, 0.3939], ["Fe", "1d", 0.5, 0.5, 0.5], ["Co", "2h", 0.5, 0.5, 0.0978], ["Co", "2h", 0.5, 0.5, 0.2995]], "relaxed_in": "r²SCAN", "starting_structure": "a calculated one from the Alexandria database"}, "values": {"unscreened_plasma_energy_of_free_electrons_eV": 3.29, "least_unscreened_plasma_energy_over_polarisations_eV": 2.75, "polarisation_of_plasmon_and_onset": "across c", "lowest_plasmon_eV": 15.53, "interband_onset_eV": null, "reflectance_percent": {"450 nm": 53, "550 nm": 48, "633 nm": 48, "650 nm": 49}, "permittivity_at_633_nm": {"ε1": 3.7, "ε2": 17}, "dip_in_reflectance": {"wavelength_nm": 600, "reflectance_percent": 47}, "interband_ε2": {"0.5 eV": 96, "0.75 eV": 56, "1 eV": 37, "1.25 eV": 26, "1.5 eV": 21, "2 eV": 17, "3 eV": 23, "5 eV": 6.4}, "colour_CIELAB": {"L*": 75, "a*": 1, "b*": -4, "C*": 5}, "sunlight_absorbed_by_an_opaque_piece_percent": 42, "daylight_through_a_10_nm_film_percent": 24, "width_of_hyperbolic_range_eV": 0.0, "absorption_of_a_small_sphere_in_water_um2_per_um3": {"400 to 700 nm": 11, "700 to 1350 nm": 5.9}, "mean_interband_ε2_from_800_to_2500_nm": 43}, "ground_state": {"method": "r²SCAN", "program": "dft", "energy_above_hull_meV_per_atom": 166, "magnetic_order": "ferrimagnetic", "kind_of_order_is_decided_in_this_method": false}, "notes_on_the_results": {"notes": ["The free electrons' plasma energy is 3.29 eV (3.5 across c and 2.7 along c). The plasmon is given for light polarised across c, where the crystal conducts best. That polarisation's ε₁ first rises through zero at 1.62 eV, but with an ε₂ of 19 that is too damped to count as a plasmon. The lowest zero that is sharp, or has little loss, is the plasmon at 15.53 eV.", "Up to 8 eV, the mean ε₂ of the transitions between bands has a local peak of 23 at 3.1 eV. For light polarised across c, the ε₂ of the transitions between bands is already over 1 at 0.3 eV, the lowest energy that is looked at, so no onset is given. A clear window, in which it stays under 1 just above the plasmon, is looked for only where the plasmon lies under 5 eV.", "The absorption of a small sphere of it in water has no strong, clear peak between 0.5 and 5 eV, but rises to 76 μm² per μm³ by 5 eV. The sphere's plasmon needs ε₁ near −3.5 and a small ε₂.", "From 1.62 eV to 1.70 eV, ε₁ is negative for one polarisation and positive for another. But to count as hyperbolic it has to be larger in size than ε₂ in both, and no such range is 0.05 eV wide. Within that stretch it comes nearest at 1.68 eV, where ε is 0.61 + 19i across c and −0.57 + 20i along c.", "The remaining notes are on the crystal's structure and ground state.", "The magnetic order is undecided, since the lowest states are too close to rank with confidence."]}, "run_times": {"this_property": ["r²SCAN single point with independent-particle optics (10 atoms, 864 k-points, 89 empty bands, spin-polarised): 14 min on 16 vCPUs (AMD EPYC)."]}}